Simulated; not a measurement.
{"formula": "V11Ru", "space_group": "Immm", "property": "optical response and colour of a metal", "method": {"name": "r²SCAN", "program": "dft", "known_error": "In our tests on 21 metals, its reflectance near 633 nm missed the measured one by 4 percentage points in the median, but by 19 to 28 in copper, TiN and AuAl₂, and in an earlier test by 38 in VN."}, "notes": ["The spectrum is that of independent particles, without local fields or spin–orbit coupling. The free electrons' damping isn't calculated, but taken as 0.1 eV. The transitions between bands are smeared by 0.1 eV, and their lifetimes, which would smooth peaks and dips, are left out.", "A reflectance is a flat surface's at normal incidence, and the colour is that of its mirror reflection in daylight. They and ε are means over polarisations. The film is free-standing and has that mean ε, and the sunlight is AM1.5G. The sphere is far smaller than the wavelength, and a value for a range is a mean over photon energy. The dip is the lowest clear local minimum from 390 to 750 nm, and its place is only rough.", "The lowest plasmon is taken as the first energy at which ε₁ rises through zero with an ε₂ under 2, or under 5 if that zero is sharp. The strongest peak of energy loss can lie far higher. Over 8 eV ε₁ often grazes zero, so the plasmon can be many eV wide, and another zero could have counted. Its energy hasn't been tested against measurement."], "values": {"unscreened_plasma_energy_of_free_electrons_eV": 5.97, "least_unscreened_plasma_energy_over_polarisations_eV": 5.23, "polarisation_of_plasmon_and_onset": "along b", "lowest_plasmon_eV": 10.6, "interband_onset_eV": null, "reflectance_percent": {"450 nm": 53, "550 nm": 58, "633 nm": 57, "650 nm": 57}, "permittivity_at_633_nm": {"ε1": 2.4, "ε2": 27}, "dip_in_reflectance": {"wavelength_nm": 430, "reflectance_percent": 53}, "interband_ε2": {"0.5 eV": 62, "0.75 eV": 26, "1 eV": 19, "1.25 eV": 20, "1.5 eV": 26, "2 eV": 27, "3 eV": 24, "5 eV": 10}, "colour_CIELAB": {"L*": 80, "a*": -1, "b*": 3, "C*": 4}, "sunlight_absorbed_by_an_opaque_piece_percent": 36, "daylight_through_a_10_nm_film_percent": 16, "width_of_hyperbolic_range_eV": 0.0, "absorption_of_a_small_sphere_in_water_um2_per_um3": {"400 to 700 nm": 10, "700 to 1350 nm": 5.0}, "mean_interband_ε2_from_800_to_2500_nm": 26}, "structure": {"cell": {"a": 4.224, "b": 5.969, "c": 12.572}, "sites": [["V", "2a", 0, 0, 0], ["V", "4h", 0, 0.2503, 0.5], ["V", "4i", 0, 0, 0.3296], ["V", "4j", 0.5, 0, 0.1651], ["V", "8l", 0, 0.25, 0.1665], ["Ru", "2d", 0.5, 0, 0.5]], "relaxed_in": "r²SCAN", "starting_structure": "a guess, made by putting other elements into another crystal's structure, and relaxing or resizing it with learned potentials"}, "ground_state": {"method": "r²SCAN", "program": "dft", "energy_above_hull_meV_per_atom": 1, "magnetic_order": "none"}, "notes_on_the_results": {"notes": ["The free electrons' plasma energy is 5.97 eV (5.2 along a, 6.7 along b and 5.9 along c). The plasmon is given for light polarised along b, where the crystal conducts best. That polarisation's ε₁ first rises through zero at 1.42 eV, but with an ε₂ of 26 that is too damped to count as a plasmon. The lowest zero that is sharp, or has little loss, is the plasmon at 10.60 eV.", "Up to 8 eV, the mean ε₂ of the transitions between bands has local peaks of 27 at 2.0 eV, 30 at 3.6 eV and 5.8 at 7.2 eV. For light polarised along b, the ε₂ of the transitions between bands is already over 1 at 0.3 eV, the lowest energy that is looked at, so no onset is given. A clear window, in which it stays under 1 just above the plasmon, is looked for only where the plasmon lies under 5 eV.", "The absorption of a small sphere of it in water has no strong, clear peak between 0.5 and 5 eV, but rises to 36 μm² per μm³ by 5 eV. The sphere's plasmon needs ε₁ near −3.5 and a small ε₂.", "From 2.20 eV to 2.36 eV, ε₁ is negative for one polarisation and positive for another, and that is the widest of several such stretches. But to count as hyperbolic it has to be larger in size than ε₂ in both, and no such range is 0.05 eV wide. Within that stretch it comes nearest at 2.28 eV, where ε is 0.62 + 26i along a, −0.51 + 26i along b and 1.1 + 27i along c."]}, "run_times": {"this_property": ["r²SCAN single point with independent-particle optics (12 atoms, 432 k-points, 194 bands, k·p interpolation between the k-points): 3.6 min on 4 vCPUs (AMD EPYC)."]}}